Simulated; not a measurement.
{"formula": "C20H16", "space_group": "P-1", "property": "effective masses", "method": {"name": "r²SCAN+rVV10 without spin–orbit coupling or phonons, as the bare bands' conductivity masses, averaged over each edge's carriers at 300 K", "program": "The DFT code and BoltzTraP2 26.3.1"}, "notes": ["A carrier's mass is the harmonic mean over directions.", "The distance to the next band is the least at one k-point, among the states within 0.1 eV of the edge.", "A density-of-states mass gives the effective density of states at 300 K, and can lie under the conductivity mass where a band isn't parabolic.", "Values are capped at 50 mₑ. A heavier mass is only rough, and the interpolation's noise can make it far too light.", "Coordinates of k are in the reciprocal axes of the conventional cell.", "The remaining notes are on the crystal's structure and ground state.", "In a crystal of molecules, the gap in r²SCAN+rVV10 was typically 35 to 45% narrower than by G₀W₀ in our tests."], "values": {"electron_mass_mₑ": 16, "electron_masses_by_direction_mₑ": {"at 9° from [110]": 9.6, "at 5° from the normal to the ab plane": 20, "at 8° from [1−10]": 27}, "electron_density_of_states_mass_mₑ": 9.3, "effective_density_of_conduction_states_at_300_K_per_cm3": 7.2e+20, "conduction_bottom_at": "near k = (0.3, 0.15, 0.35)", "distance_to_the_next_conduction_band_eV": 0.07, "hole_mass_mₑ": 3.8, "hole_masses_by_direction_mₑ": {"at 7° from b": 1.4, "at 18° from the normal to the bc plane": 12, "at 2° from the normal to the ab plane": "over 50"}, "hole_density_of_states_mass_mₑ": 5.4, "effective_density_of_valence_states_at_300_K_per_cm3": 3.2e+20, "valence_top_at": "zone-boundary point k = (0.5, 0, 0.5)", "distance_to_the_next_valence_band_eV": 0.08}, "structure": {"cell": {"a": 7.495, "b": 7.689, "c": 12.196, "alpha": 78.5, "beta": 72.27, "gamma": 74.22}, "sites": [["C", "2i", 0.0144, 0.1269, 0.1478], ["C", "2i", 0.0164, 0.7496, 0.5816], ["C", "2i", 0.0463, 0.2556, 0.5138], ["C", "2i", 0.0556, 0.124, 0.2366], ["C", "2i", 0.1008, 0.1242, 0.3413], ["C", "2i", 0.1905, 0.1172, 0.5467], ["C", "2i", 0.2018, 0.6272, 0.2014], ["C", "2i", 0.217, 0.654, 0.5878], ["C", "2i", 0.2148, 0.5156, 0.0192], ["C", "2i", 0.2469, 0.9855, 0.375], ["C", "2i", 0.2467, 0.6454, 0.0714], ["C", "2i", 0.2772, 0.9685, 0.4841], ["C", "2i", 0.2808, 0.2006, 0.831], ["C", "2i", 0.3004, 0.3311, 0.8635], ["C", "2i", 0.3192, 0.4826, 0.9058], ["C", "2i", 0.3528, 0.769, 0.9998], ["C", "2i", 0.3633, 0.7863, 0.5416], ["C", "2i", 0.3727, 0.4949, 0.2515], ["C", "2i", 0.4572, 0.7369, 0.8872], ["C", "2i", 0.4588, 0.5828, 0.8427], ["H", "2i", 0.0336, 0.641, 0.4295], ["H", "2i", 0.0202, 0.8636, 0.9321], ["H", "2i", 0.0734, 0.5719, 0.2402], ["H", "2i", 0.1238, 0.4244, 0.0705], ["H", "2i", 0.1709, 0.7609, 0.2295], ["H", "2i", 0.2218, 0.5955, 0.6765], ["H", "2i", 0.2208, 0.1151, 0.6284], ["H", "2i", 0.2678, 0.5424, 0.5347], ["H", "2i", 0.2611, 0.083, 0.8065], ["H", "2i", 0.3233, 0.8799, 0.3193], ["H", "2i", 0.3157, 0.385, 0.3115], ["H", "2i", 0.3705, 0.8796, 0.0358], ["H", "2i", 0.4073, 0.8057, 0.615], ["H", "2i", 0.4167, 0.5717, 0.3012], ["H", "2i", 0.443, 0.1784, 0.162], ["H", "2i", 0.4915, 0.7169, 0.4815]], "relaxed_in": "r²SCAN+rVV10", "starting_structure": "a measured one from the Crystallography Open Database"}, "ground_state": {"method": "r²SCAN+rVV10", "program": "dft", "energy_above_hull_meV_per_atom": 277, "magnetic_order": "none"}, "notes_on_the_results": {"notes": ["Holes, whose edge lies at the zone-boundary point k = (0.5, 0, 0.5): 1.40 mₑ at 7° from b, 12.3 at 18° from the normal to the bc plane and 360 at 2° from the normal to the ab plane, with a harmonic mean of 3.76. Their density-of-states mass, with all bands and valleys, is 5.40 mₑ. At the edge's own wavevector, the next band lies 0.19 eV lower. Among the states within 0.1 eV of the edge, that vertical distance falls to about 0.08 eV.", "The remaining notes are on the crystal's structure and ground state.", "Its volume ends 5% smaller than in the measured structure from which it began. The calculation leaves out thermal and zero-point expansion."], "on_the_method": {"known_error": "We have no test on crystals of molecules or on bands as narrow as its electrons' and holes', whose masses depend strongly on the functional, and whose real carriers often hop as small polarons."}}, "run_times": {"this_property": ["r²SCAN+rVV10 single point with band energies, 6 runs (72 atoms, 18 k-points): from 7 s (bands at 1 k-point) to 67 s (bands at 320 k-points) on 16 vCPUs, summing to 3.2 min.", "BoltzTraP2, band interpolation and Boltzmann transport (72 atoms, 9 bands, 354 irreducible k-points): 5 s on 4 vCPUs (AMD EPYC).", "Together these used 51 vCPU-minutes."]}}